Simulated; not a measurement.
{"material": "amorphous SiO₂/largely crystalline HfO₂ with an oxide layer of 75% Ga and 25% W", "family": "dipole layers between amorphous silica and largely crystalline hafnia", "design": {"dopant": "W", "codopant": "Ga", "share": 75}, "added_cations_1e14_per_cm2": {"Ga": 5.44, "W": 1.81}, "method": "Learned potentials made this structure. NEP89 quenched the two films, and PET-MAD relaxed them, and then, with every mass set to 25 u, melted the middle of the stack at 5000 K, held it at 3200 K for 4.5 ps, cooled it to 1400 K in 9 ps and then to 100 K, and relaxed it. r²SCAN at 500 eV (PAW, Γ point, dipole correction) then relaxed it for up to 12 steps, towards 0.12 eV/Å. Atoms tagged 0 stayed where the potentials put them, and those tagged 2 moved as one body. The undoped stacks' and crystalline oxides' values were calculated beforehand in the DFT code, with the same PAW files. A threshold shift is the vacuum step of a blank, which is the same stack with a layer of HfO₂, less this stack's.", "check_against_measurements": "This method missed its check: for six elements, differences between mean shifts were 0.32 V off, where 0.25 was allowed and predicting no change gives 0.44. That supports a large change's direction, and not its size. The other quantities are unchecked. No measured shift was compared for Ga. No measured shift was compared for W.", "limits": "There is no silicon channel, gate metal or fixed charge, and the layer was put at the interface by hand. The potentials have no explicit long-range electrostatics. PET-MAD's energies favour large dipoles more than r²SCAN's do, so it probably exaggerates differences between layers. The slab's free faces can set its gap. The melt's height is fixed by an assumed volume for each oxide, which the added thickness mostly repeats.", "note": "This is one small glass. Its step scatters from glass to glass by 0.6 to 1.2 V, depending on the layer, so only the mean of many is a prediction. A state's shares are as the DFT code divides it among the atoms, and another division would give other shares.", "zero_of_the_shifts": "The blank only adds HfO₂ to HfO₂, which should shift nothing, yet its vacuum step lies 0.26 ± 0.05 V from that of the stack with no layer, for an unknown cause. So the zero of these shifts is unsure by about that much, and those from the blank were mostly more negative than the measured ones.", "threshold_shift_of_all_cells_V": {"mean": 0.185, "standard_error": 0.071, "cells": 127, "mean_from_the_stack_with_no_layer": 0.453}, "r2SCAN": {"vacuum_step_hafnia_less_silica_eV": -1.193, "slab_gap_eV": 3.026, "highest_filled_state_shares": {"O": 0.94, "Si": 0.0, "Hf": 0.04, "Ga": 0.02, "W": 0.0}, "lowest_empty_state_shares": {"O": 0.38, "Si": 0.01, "Hf": 0.02, "Ga": 0.0, "W": 0.58}, "threshold_shift_V": -0.632, "largest_force_left_eV_per_angstrom": 0.066, "dopants": {"Ga": {"effective_coordination_number": 4.19, "oxygen_bond_angstrom": 1.888, "share_of_its_oxygens_on_Si": 0.18, "share_of_its_oxygens_on_Hf": 0.82}, "W": {"effective_coordination_number": 4.44, "oxygen_bond_angstrom": 1.827, "share_of_its_oxygens_on_Si": 0.22, "share_of_its_oxygens_on_Hf": 0.33}}, "Si_O_Si_bridges": 44, "oxygens_on_one_Si": 8, "O_O_bonds": 0}, "structure_from_the_learned_potentials": {"cell_angstrom": [10.5, 10.5, 29.0], "elements": "O Si O O O O O O Si Si O O O Si O O O Si O O Si O O O Si Si O Si Si Si Si O O O O O O Si Si O Si O Si O O O O O Si Si O O O Si O O O Si O O Si O Si O O Si Si O O O O O Hf O O O Hf O O O O O O O O O Hf O Hf O O O O O O O Hf O O O O O Hf O Hf O O O Hf O Hf Hf Hf O O O Hf O Hf Hf O O O Hf Hf O Hf O Hf O O Hf O O O Hf O Hf Hf Hf O Hf O O O O O O O O Ga O Ga O W O O O Ga O Ga O O Ga Ga O W", "tags": "11000011000111110101000110110001100010001001010111000100100101010110100021211122221122221212212211122111121222221212111121122122212211111212211111111111111111111111111", "positions_angstrom": [[7.13, 4.112, 11.907], [0.832, 1.119, 9.298], [7.84, 9.416, 5.674], [8.157, 5.403, 7.464], [1.144, 0.239, 5.921], [3.814, 4.537, 5.662], [6.665, 8.936, 10.428], [6.576, 0.9, 9.781], [5.002, 1.686, 6.197], [2.759, 5.348, 6.624], [5.724, 2.92, 5.451], [4.633, 10.394, 14.227], [4.296, 9.898, 9.613], [3.009, 9.665, 10.554], [3.27, 8.121, 14.101], [7.313, 6.699, 11.419], [7.448, 3.324, 8.972], [8.132, 5.312, 11.422], [1.737, 1.59, 8.043], [1.809, 0.193, 10.196], [8.158, 5.497, 5.836], [0.932, 2.723, 5.723], [3.029, 6.828, 6.043], [8.915, 5.005, 9.985], [0.29, 5.582, 12.688], [9.995, 9.21, 8.727], [10.066, 8.47, 10.151], [1.68, 3.061, 11.374], [6.322, 9.556, 6.24], [4.019, 7.942, 6.658], [8.679, 4.283, 8.514], [4.987, 5.552, 10.07], [9.194, 5.42, 12.646], [1.177, 5.092, 6.523], [6.14, 9.698, 7.858], [0.122, 8.522, 5.678], [2.216, 2.021, 12.554], [4.744, 5.787, 8.52], [5.435, 4.437, 5.905], [9.903, 0.354, 8.776], [4.301, 9.1, 13.313], [5.652, 0.36, 5.58], [0.051, 3.935, 6.301], [4.622, 4.466, 12.36], [9.838, 3.474, 7.696], [5.1, 2.954, 10.134], [8.956, 8.503, 7.714], [2.291, 8.214, 10.46], [0.811, 8.001, 11.122], [6.185, 2.316, 9.113], [4.578, 7.365, 8.095], [5.369, 8.294, 5.827], [9.338, 4.465, 5.347], [6.988, 8.23, 11.872], [8.583, 6.984, 5.436], [2.973, 9.179, 6.568], [0.631, 2.39, 10.318], [1.333, 9.26, 6.525], [5.412, 1.902, 7.742], [2.791, 3.934, 10.636], [9.041, 8.372, 6.092], [3.514, 9.864, 12.076], [1.845, 1.586, 6.424], [8.196, 8.888, 12.689], [5.596, 4.886, 7.468], [4.38, 4.226, 10.796], [5.919, 9.949, 9.437], [3.397, 1.702, 6.014], [0.744, 6.403, 11.368], [3.217, 5.222, 8.207], [0.969, 8.95, 8.082], [6.674, 5.241, 5.207], [6.514, 7.656, 23.367], [0.814, 6.343, 13.99], [10.47, 5.918, 23.74], [1.362, 6.037, 19.396], [8.101, 9.364, 18.64], [9.333, 5.789, 16.556], [2.412, 9.414, 23.788], [5.217, 9.405, 23.737], [2.73, 4.158, 21.964], [0.011, 4.169, 21.777], [4.126, 9.32, 20.142], [4.028, 2.324, 20.017], [2.412, 5.908, 23.781], [7.986, 0.659, 21.976], [6.512, 0.657, 23.364], [7.658, 9.41, 23.793], [0.026, 4.188, 19.611], [0.017, 0.661, 21.78], [6.982, 7.768, 18.073], [10.462, 2.421, 23.731], [2.736, 0.659, 21.972], [1.841, 6.273, 16.543], [5.267, 7.651, 21.779], [7.989, 7.664, 21.983], [1.639, 7.793, 15.124], [9.562, 7.873, 18.21], [7.733, 10.274, 15.303], [5.26, 4.155, 21.771], [2.406, 2.413, 23.782], [4.274, 0.198, 18.026], [5.405, 0.563, 19.542], [9.44, 9.482, 20.205], [0.819, 0.22, 16.491], [0.019, 7.675, 21.788], [1.749, 1.156, 18.033], [7.983, 4.165, 21.97], [3.85, 5.908, 22.254], [7.653, 2.41, 23.782], [9.101, 5.914, 22.267], [1.262, 4.162, 23.36], [0.615, 2.296, 13.992], [5.266, 0.652, 21.776], [1.467, 9.373, 19.444], [5.215, 5.901, 23.732], [5.42, 7.588, 19.587], [9.345, 2.215, 20.045], [0.303, 7.731, 19.744], [8.322, 6.153, 18.176], [5.211, 2.409, 23.729], [7.048, 0.497, 18.205], [3.863, 7.55, 18.21], [1.268, 7.664, 23.37], [1.263, 0.662, 23.365], [4.164, 5.948, 20.214], [3.852, 9.409, 22.259], [7.658, 5.906, 23.791], [9.096, 2.414, 22.257], [3.643, 4.264, 18.235], [10.468, 9.422, 23.751], [3.847, 2.409, 22.253], [6.471, 2.633, 19.34], [9.71, 0.414, 18.014], [8.82, 4.126, 18.471], [8.127, 2.226, 18.339], [6.466, 5.611, 19.127], [6.508, 4.158, 23.359], [0.416, 0.723, 19.694], [9.105, 9.414, 22.271], [2.737, 7.661, 21.975], [5.162, 4.193, 19.667], [1.308, 2.582, 20.069], [9.362, 6.024, 20.078], [9.546, 0.986, 13.38], [6.413, 4.824, 14.608], [6.622, 9.318, 20.01], [4.624, 2.726, 14.212], [1.981, 1.186, 15.008], [0.769, 3.986, 12.393], [3.544, 1.291, 13.972], [2.03, 9.125, 16.747], [3.101, 9.328, 18.363], [0.671, 8.863, 12.474], [8.212, 1.364, 14.935], [5.6, 8.306, 12.752], [0.583, 3.877, 14.987], [0.988, 3.885, 17.862], [2.559, 2.741, 18.678], [7.126, 2.153, 13.668], [2.798, 5.986, 18.176], [7.69, 2.4, 16.325], [0.114, 9.256, 15.048], [9.731, 9.536, 13.373], [0.44, 4.971, 16.401], [9.996, 1.581, 15.654], [5.992, 3.696, 13.426]]}, "structure_after_r2SCAN": {"cell_angstrom": [10.5, 10.5, 29.0], "elements": "O Si O O O O O O Si Si O O O Si O O O Si O O Si O O O Si Si O Si Si Si Si O O O O O O Si Si O Si O Si O O O O O Si Si O O O Si O O O Si O O Si O Si O O Si Si O O O O O Hf O O O Hf O O O O O O O O O Hf O Hf O O O O O O O Hf O O O O O Hf O Hf O O O Hf O Hf Hf Hf O O O Hf O Hf Hf O O O Hf Hf O Hf O Hf O O Hf O O O Hf O Hf Hf Hf O Hf O O O O O O O O Ga O Ga O W O O O Ga O Ga O O Ga Ga O W", "tags": "11000011000111110101000110110001100010001001010111000100100101010110100021211122221122221212212211122111121222221212111121122122212211111212211111111111111111111111111", "positions_angstrom": [[7.186, 4.031, 11.865], [0.847, 1.089, 9.292], [7.84, 9.416, 5.674], [8.157, 5.403, 7.464], [1.144, 0.239, 5.921], [3.814, 4.537, 5.662], [6.724, 8.906, 10.382], [6.588, 0.891, 9.781], [5.002, 1.686, 6.197], [2.759, 5.348, 6.624], [5.724, 2.92, 5.451], [4.714, 10.227, 14.198], [4.325, 9.881, 9.65], [3.017, 9.615, 10.552], [3.326, 7.946, 14.044], [7.323, 6.624, 11.334], [7.448, 3.324, 8.972], [8.156, 5.254, 11.394], [1.737, 1.59, 8.043], [1.823, 0.147, 10.177], [8.158, 5.497, 5.836], [0.932, 2.723, 5.723], [3.029, 6.828, 6.043], [8.964, 4.974, 9.973], [0.314, 5.495, 12.616], [9.995, 9.21, 8.727], [10.088, 8.418, 10.122], [1.717, 3.027, 11.335], [6.322, 9.556, 6.24], [4.019, 7.942, 6.658], [8.679, 4.283, 8.514], [4.996, 5.546, 10.066], [9.212, 5.394, 12.613], [1.177, 5.092, 6.523], [6.14, 9.698, 7.858], [0.122, 8.522, 5.678], [2.294, 1.964, 12.46], [4.744, 5.787, 8.52], [5.435, 4.437, 5.905], [9.903, 0.354, 8.776], [4.335, 8.956, 13.278], [5.652, 0.36, 5.58], [0.051, 3.935, 6.301], [4.69, 4.442, 12.364], [9.838, 3.474, 7.696], [5.11, 2.942, 10.14], [8.956, 8.503, 7.714], [2.321, 8.159, 10.403], [0.843, 7.912, 11.061], [6.191, 2.307, 9.112], [4.578, 7.365, 8.095], [5.369, 8.294, 5.827], [9.338, 4.465, 5.347], [7.014, 8.148, 11.804], [8.583, 6.984, 5.436], [2.973, 9.179, 6.568], [0.656, 2.362, 10.293], [1.333, 9.26, 6.525], [5.412, 1.902, 7.742], [2.811, 3.955, 10.64], [9.041, 8.372, 6.092], [3.492, 9.783, 12.095], [1.845, 1.586, 6.424], [8.223, 8.764, 12.643], [5.596, 4.886, 7.468], [4.402, 4.223, 10.803], [5.942, 9.936, 9.439], [3.397, 1.702, 6.014], [0.78, 6.311, 11.297], [3.217, 5.222, 8.207], [0.969, 8.95, 8.082], [6.674, 5.241, 5.207], [6.588, 7.366, 23.23], [0.857, 6.186, 13.939], [10.544, 5.627, 23.603], [1.446, 5.764, 19.294], [8.18, 9.077, 18.492], [9.451, 5.475, 16.428], [2.486, 9.124, 23.65], [5.291, 9.115, 23.6], [2.805, 3.868, 21.826], [0.086, 3.879, 21.64], [4.21, 9.045, 20.011], [4.104, 2.049, 19.883], [2.487, 5.618, 23.644], [8.061, 0.369, 21.839], [6.587, 0.366, 23.226], [7.733, 9.12, 23.656], [0.104, 3.915, 19.496], [0.092, 0.37, 21.643], [7.061, 7.48, 17.927], [10.537, 2.131, 23.594], [2.811, 0.368, 21.835], [1.946, 6.071, 16.494], [5.342, 7.36, 21.641], [8.063, 7.373, 21.845], [1.718, 7.589, 15.094], [9.65, 7.583, 18.065], [7.839, 10.095, 15.191], [5.334, 3.865, 21.634], [2.481, 2.122, 23.645], [4.388, -0.085, 17.898], [5.497, 0.293, 19.412], [9.515, 9.19, 20.062], [0.87, 0.015, 16.375], [0.094, 7.384, 21.65], [1.842, 0.901, 17.919], [8.057, 3.874, 21.833], [3.925, 5.617, 22.117], [7.728, 2.12, 23.645], [9.176, 5.623, 22.129], [1.337, 3.872, 23.223], [0.714, 2.143, 13.911], [5.34, 0.362, 21.638], [1.549, 9.094, 19.331], [5.29, 5.611, 23.595], [5.519, 7.31, 19.447], [9.425, 1.916, 19.915], [0.376, 7.456, 19.613], [8.413, 5.872, 18.028], [5.286, 2.118, 23.592], [7.148, 0.23, 18.101], [3.966, 7.3, 18.083], [1.343, 7.373, 23.233], [1.338, 0.372, 23.228], [4.222, 5.668, 20.059], [3.927, 9.119, 22.122], [7.733, 5.616, 23.654], [9.171, 2.124, 22.12], [3.735, 3.991, 18.11], [10.543, 9.131, 23.614], [3.921, 2.119, 22.115], [6.557, 2.358, 19.236], [9.809, 0.132, 17.873], [8.901, 3.851, 18.368], [8.204, 1.963, 18.237], [6.559, 5.34, 19.028], [6.583, 3.867, 23.222], [0.504, 0.447, 19.573], [9.18, 9.123, 22.134], [2.812, 7.371, 21.838], [5.253, 3.919, 19.535], [1.387, 2.304, 19.968], [9.441, 5.758, 19.939], [9.623, 0.8, 13.312], [6.449, 4.634, 14.61], [6.706, 9.028, 19.866], [4.696, 2.533, 14.066], [2.037, 0.937, 14.855], [0.752, 3.896, 12.344], [3.603, 1.098, 13.854], [2.1, 8.927, 16.658], [3.187, 9.073, 18.253], [0.716, 8.739, 12.429], [8.294, 1.197, 14.819], [5.61, 8.187, 12.646], [0.946, 3.669, 14.938], [1.09, 3.612, 17.773], [2.637, 2.486, 18.571], [7.23, 2.043, 13.566], [2.924, 5.728, 18.121], [7.746, 2.184, 16.23], [0.161, 9.042, 14.997], [9.771, 9.361, 13.342], [0.596, 4.735, 16.328], [10.074, 1.473, 15.568], [6.05, 3.564, 13.367]]}, "run_times": ["melt and quench of 2 cells with the learned potential PET-MAD, 64 runs (167 atoms): 2,090 to 6,713 s each on 4 vCPUs (AMD EPYC, Intel Xeon).", "r²SCAN relaxation, 127 runs (167 atoms): 114 to 1,337 s each on 16 vCPUs (AMD EPYC, Intel Xeon).", "HSE06 single point, 4 runs (167 atoms): 432 to 1,443 s each on 16 vCPUs (AMD EPYC, Intel Xeon)."]}